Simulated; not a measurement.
{"formula": "Zn5SeS4", "space_group": "I-4m2", "property": "point defect", "of": {"defect": "F on Se's site"}, "method": {"name": "HSE06 supercell at one k-point, with the atoms held where r²SCAN left them after a search in PBEsol, and corrected for its size", "program": "VASP 6.6.1, with our DFT code for the band gap and the permittivities, and pydefect 0.10.1 for the correction", "known_error": "Twenty donors' levels were 0.13 eV from measured ones on average, but the eight deeper than 0.1 eV were 0.3 off and the worst 1.2."}, "notes": ["Charges from +1 to −1 were calculated, in a supercell of 90 atoms whose images lie 11.6 Å apart. There, at one mean-value k-point, away from Γ, VASP relaxed twelve defect structures with PBEsol, and then, with r²SCAN, the best at each charge that the defect held. A relaxation stops, often at its first step in the second functional, once it is predicted to gain under 4 meV more in the first or 8 meV in the second, and that gain is counted. One that runs out of steps may have up to 50 meV left. The size correction (after Kumagai and Oba) uses a static permittivity of 8.7.", "Only the nearest neighbours are listed, so longer bonds may be left out.", "The remaining notes are on the crystal's structure and ground state.", "The gap in r²SCAN is typically 20 to 30% too narrow, by our tests."], "caution": "Some of these results are doubtful; see the notes after them.", "values": {"host_band_gap_eV": 3.05, "stable_charges": [1, -1], "transition_levels": [{"charges": "+1/-1", "above_valence_band_eV": 2.26, "below_conduction_band_eV": 0.79}]}, "structure": {"cell": {"a": 3.851, "c": 27.201}, "sites": [["Zn", "2a", 0, 0, 0], ["Zn", "4e", 0, 0, 0.1957], ["Zn", "4e", 0, 0, 0.4022], ["Se", "2c", 0, 0.5, 0.25], ["S", "4f", 0, 0.5, 0.0489], ["S", "4f", 0, 0.5, 0.6468]], "relaxed_in": "r²SCAN", "starting_structure": "a calculated one from the Materials Project"}, "ground_state": {"method": "r²SCAN", "program": "our DFT code", "energy_above_hull_meV_per_atom": 6, "magnetic_order": "none"}, "notes_on_the_results": {"notes": ["VASP then ran HSE06 on four of the defect's structures and on the perfect cell, with the atoms held. Those are the states that were stable in r²SCAN or might become so, and the hybrid hasn't tested any other charge. The valence-band top is the perfect cell's highest level, moved by r²SCAN's step from its k-point to the true top, and the gap of 3.0 eV is HSE06's by our DFT code.", "As the Fermi level rises through the gap, the defect's charge goes from +1 to −1. (+1/−1) lies 2.26 eV above the valence-band top and 0.79 eV below the conduction-band bottom. It takes more than one electron at once (negative U), and there the charge 0 lies 0.30 eV higher.", "Counting from the valence-band top, the study from r²SCAN's energies, in the same gap, has (+1/−1) at 2.15 eV.", "At a charge of +1, it has 2 Zn at 2.02 Å, where Se had 4 Zn at 2.43 Å (of which 2 Zn are now 3.23 Å away), and lies 0.6 Å off the site. At a charge of −1, it has 2 Zn at 1.97 Å, where Se had 4 Zn at 2.43 Å (of which 2 Zn are now 2.89 Å away), and lies 1.2 Å off the site, and 2 Zn atoms have moved 0.7 Å towards the defect's site.", "HSE06 often makes so wide a gap too narrow, by a few tenths of an eV or, in the widest, by over 2 eV, so levels may lie further from one edge or both than is given, and one just inside the true gap may be missed."]}, "run_times": {"this_property": ["Our DFT code, r²SCAN single point (10 atoms, 49 k-points): 9 s on 4 vCPUs (AMD EPYC).", "Our DFT code, HSE06 single point (10 atoms, 49 k-points): 41 s on 16 vCPUs (AMD EPYC).", "Our DFT code, r²SCAN single point with band energies (10 atoms, 144 k-points, bands at 4 k-points): 14 s on 4 vCPUs (AMD EPYC).", "Our DFT code, r²SCAN DFPT Γ-point phonons, permittivity and Born charges with their ground state (10 atoms, 81 k-points, further k-points of its own for the field's response): 33 s on 16 vCPUs (AMD EPYC).", "pydefect, finite-size charge corrections, 19 runs: 2 to 7 s each on 4 vCPUs, summing to 58 s.", "Its runs, timed or not, include those on the perfect crystal, and the semilocal search for the defect's structures."]}}